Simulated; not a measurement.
{"formula": "Ca2Cu9Zn3", "space_group": "C222", "property": "vacancy", "of": {"defect": "Zn vacancy", "site": ["Zn", "2d", 0, 0, 0.5], "charge": 0}, "method": {"name": "r²SCAN supercell, relaxed in a fixed cell", "program": "dft", "known_error": "In 25 pure metals the vacancy's energy was 0.3 eV from the measured one on average and up to 1.1 eV off; no alloy or metallic compound was checked, and of magnetic compounds only two oxides, whose O vacancies were 0.3 and 0.9 eV too high."}, "notes": ["It is in a supercell of 56 atoms that repeats every 9.9 Å.", "In the compound the chemical potential of Zn is at most its element's, and wherever it is lower, the vacancy costs less by as much.", "An element's sites are numbered in the order in which the structure lists them."], "structure": {"cell": {"a": 4.934, "b": 9.037, "c": 9.05}, "sites": [["Ca", "4k", 0.25, 0.25, 0.2487], ["Cu", "2a", 0, 0, 0], ["Cu", "4k", 0.25, 0.25, 0.5597], ["Cu", "4k", 0.25, 0.25, 0.9415], ["Cu", "8l", 0.2475, 0.0595, 0.752], ["Zn", "2b", 0, 0.5, 0], ["Zn", "2c", 0.5, 0, 0.5], ["Zn", "2d", 0, 0, 0.5]], "relaxed_in": "r²SCAN", "starting_structure": "a guess, made by putting other elements into another crystal's structure, and relaxing or resizing it with learned potentials"}, "values": {"formation_energy_with_its_atom_put_in_its_element_eV": 1.67, "the_same_with_no_atom_moved_eV": 1.81, "element_as": "hcp Zn (space group P6_3/mmc)", "change_of_net_moment_muB": 0.0}, "ground_state": {"method": "r²SCAN", "program": "dft", "energy_above_hull_meV_per_atom": 51, "magnetic_order": "none"}, "notes_on_the_results": {"notes": ["Of the sites that DFT relaxed, the cheapest is Zn3. The energy with no atom moved is rough, since it adds the gain by relaxing as found on the relaxation's coarser k-points.", "Relaxing moves the nearest atoms: 2 Zn by 0.19 Å inwards; 8 Cu by 0.01 Å outwards.", "The final run's finer k-points lowered the vacancy's energy by 0.13 eV, which is included. A learned potential (PET-OMat) gave DFT its first guesses, and found no other low minimum by pushing the atoms around this vacancy. Also relaxed: Zn2, 0.02 eV higher (its largest move is Zn's 0.19 Å); Zn1, 0.36 eV higher (its largest move is Cu's 0.09 Å). Part of that comparison is only on the relaxation's coarser k-points."]}, "run_times": {"this_property": ["The learned potential PET-OMat, relaxations of a supercell with a vacancy (55 atoms, 3 defect positions): 40 s on 16 vCPUs (Intel Xeon).", "r²SCAN relaxation in a fixed cell, 4 runs (3×3×3 k-mesh, 4 steps): from 84 s to 2.9 min (both of those: 55 atoms) on 16 vCPUs (Intel Xeon), summing to 8.5 min.", "r²SCAN single point, 12 runs: from 19 s (55 atoms, 3×3×3 k-mesh) to 6.6 min (55 atoms, 192 k-points) on 16 vCPUs, summing to 21 min.", "r²SCAN single point (14 atoms, 108 k-points): 48 s on 4 vCPUs (Intel Xeon).", "Together these used 8.2 vCPU-hours.", "Its runs, timed or not, include those on the perfect crystal, but not any shared ones behind its element's energy."]}}